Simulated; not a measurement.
{"material": "amorphous SiO₂/largely crystalline HfO₂ with an oxide layer of 75% Sc and 25% Mg", "family": "dipole layers between amorphous silica and largely crystalline hafnia", "design": {"dopant": "Mg", "codopant": "Sc", "share": 75}, "added_cations_1e14_per_cm2": {"Mg": 1.81, "Sc": 5.44}, "method": "Learned potentials made this structure. NEP89 quenched the two films, and PET-MAD relaxed them, and then, with every mass set to 25 u, melted the middle of the stack at 5000 K, held it at 3200 K for 4.5 ps, cooled it to 1400 K in 9 ps and then to 100 K, and relaxed it. r²SCAN at 500 eV (PAW, Γ point, dipole correction) then relaxed it for up to 12 steps, towards 0.12 eV/Å. Atoms tagged 0 stayed where the potentials put them, and those tagged 2 moved as one body. The undoped stacks' and crystalline oxides' values were calculated beforehand in the DFT code, with the same PAW files. A threshold shift is the vacuum step of a blank, which is the same stack with a layer of HfO₂, less this stack's.", "check_against_measurements": "This method missed its check: for six elements, differences between mean shifts were 0.32 V off, where 0.25 was allowed and predicting no change gives 0.44. That supports a large change's direction, and not its size. The other quantities are unchecked. Measured with Sc alone, in other stacks: −0.05 V for a whole film of its oxide, with fixed charge taken out (Adachi et al., ECS Transactions 11(4), 157, 2007).", "limits": "There is no silicon channel, gate metal or fixed charge, and the layer was put at the interface by hand. The potentials have no explicit long-range electrostatics. PET-MAD's energies favour large dipoles more than r²SCAN's do, so it probably exaggerates differences between layers. The slab's free faces can set its gap. The melt's height is fixed by an assumed volume for each oxide, which the added thickness mostly repeats.", "note": "This is one small glass. Its step scatters from glass to glass by 0.6 to 1.2 V, depending on the layer, so only the mean of many is a prediction. A state's shares are as the DFT code divides it among the atoms, and another division would give other shares.", "zero_of_the_shifts": "The blank only adds HfO₂ to HfO₂, which should shift nothing, yet its vacuum step lies 0.26 ± 0.05 V from that of the stack with no layer, for an unknown cause. So the zero of these shifts is unsure by about that much, and those from the blank were mostly more negative than the measured ones. This layer's mean shift is negative from the blank and positive from the stack with no layer, so the calculation doesn't show which way it moves a threshold.", "threshold_shift_of_all_cells_V": {"mean": -0.183, "standard_error": 0.07, "cells": 128, "mean_from_the_stack_with_no_layer": 0.082}, "r2SCAN": {"vacuum_step_hafnia_less_silica_eV": -0.852, "slab_gap_eV": 4.378, "highest_filled_state_shares": {"Si": 0.0, "O": 0.96, "Hf": 0.04, "Sc": 0.0, "Mg": 0.0}, "lowest_empty_state_shares": {"Si": 0.01, "O": 0.32, "Hf": 0.13, "Sc": 0.53, "Mg": 0.01}, "threshold_shift_V": -0.749, "largest_force_left_eV_per_angstrom": 0.06, "dopants": {"Mg": {"effective_coordination_number": 4.29, "oxygen_bond_angstrom": 2.011, "share_of_its_oxygens_on_Si": 0.43, "share_of_its_oxygens_on_Hf": 0.57}, "Sc": {"effective_coordination_number": 4.9, "oxygen_bond_angstrom": 2.091, "share_of_its_oxygens_on_Si": 0.31, "share_of_its_oxygens_on_Hf": 0.83}}, "Si_O_Si_bridges": 42, "oxygens_on_one_Si": 12, "O_O_bonds": 0}, "structure_from_the_learned_potentials": {"cell_angstrom": [10.5, 10.5, 28.0], "elements": "Si Si Si Si O Si O O O O O O O O Si O Si O O O O Si Si O Si O Si Si O Si O Si O O Si O O Si Si O Si O O O Si O Si O O O O O O O O Si O O O Si O O O O O O Si O O O Si O O O O Hf Hf Hf O O Hf O Hf O Hf O O Hf O O Hf Hf O O Hf Hf O O Hf Hf O O O O Hf O O Hf O Hf O O Hf O O O O O O O Hf O O O O Hf Hf O O O O O Hf Hf O O O O O O O O Hf Hf O Sc Mg O Sc O O O O O Sc Sc O O O Sc O Mg Sc", "tags": "1011010101001010100110011001000000101001000111001101111100101101010111101222222221111221111221211111112211122121212122121112112122111222121222221111111111111111111", "positions_angstrom": [[3.2, 3.491, 11.634], [0.029, 0.477, 6.023], [9.328, 1.761, 16.158], [10.08, 2.499, 13.439], [0.359, 4.674, 5.383], [8.268, 2.49, 11.074], [9.82, 3.483, 7.405], [7.149, 1.302, 10.975], [0.684, 6.24, 7.593], [6.556, 9.381, 11.473], [0.181, 1.954, 5.371], [3.672, 9.9, 7.675], [2.025, 7.108, 9.433], [10.15, 7.222, 5.394], [3.058, 2.917, 8.72], [7.643, 7.976, 5.472], [1.444, 5.674, 8.892], [6.54, 6.491, 7.27], [8.519, 3.264, 5.103], [5.942, 10.448, 9.085], [1.688, 8.553, 11.417], [5.299, 6.483, 8.282], [2.772, 0.63, 7.073], [9.312, 3.216, 16.949], [7.054, 10.312, 10.283], [7.267, 3.893, 7.325], [9.726, 9.904, 8.543], [5.016, 5.963, 11.183], [4.418, 3.445, 7.774], [9.18, 8.419, 5.899], [9.658, 9.838, 5.223], [4.358, 3.107, 6.204], [4.987, 6.878, 5.192], [2.139, 1.494, 8.301], [9.429, 6.061, 10.093], [1.559, 10.446, 6.231], [3.602, 8.999, 13.047], [0.732, 6.16, 5.963], [6.57, 6.749, 5.682], [5.142, 8.03, 8.75], [3.713, 6.039, 5.854], [9.44, 8.628, 7.518], [3.912, 6.239, 7.458], [3.462, 2.636, 10.254], [4.615, 9.518, 8.947], [4.291, 7.393, 11.281], [8.556, 4.02, 8.28], [9.779, 0.637, 7.467], [1.675, 3.744, 12.031], [4.597, 8.712, 15.312], [2.232, 6.563, 5.461], [9.578, 2.041, 11.921], [5.598, 5.689, 9.663], [9.949, 7.607, 10.122], [8.553, 3.131, 9.626], [0.957, 8.23, 10.014], [7.074, 5.351, 5.032], [8.817, 5.601, 8.603], [7.339, 3.446, 11.961], [9.993, 3.36, 5.794], [0.399, 5.27, 10.118], [0.195, 0.929, 16.393], [3.708, 4.437, 5.506], [0.678, 9.611, 9.217], [3.584, 1.677, 6.115], [2.129, 8.518, 16.201], [7.146, 3.866, 5.7], [2.191, 4.287, 8.619], [3.742, 9.703, 10.32], [8.532, 10.098, 9.613], [3.318, 8.656, 11.482], [5.812, 2.971, 5.47], [1.173, 4.035, 15.51], [0.725, 6.652, 22.916], [7.728, 6.651, 22.908], [4.228, 0.032, 21.438], [5.977, 2.697, 22.538], [7.727, 0.034, 21.439], [5.977, 4.168, 21.146], [9.48, 6.696, 20.953], [9.476, 2.697, 22.545], [5.809, 5.666, 17.197], [2.889, 7.634, 14.53], [7.724, 5.537, 19.143], [0.832, 9.66, 17.389], [5.979, 6.695, 20.953], [9.478, 4.168, 21.154], [4.318, 4.282, 17.572], [3.963, 3.138, 15.892], [4.248, 5.545, 19.334], [7.64, 9.643, 17.695], [7.728, 5.282, 21.435], [7.723, 3.845, 22.966], [0.708, 5.496, 19.279], [0.728, 5.284, 21.441], [7.668, 4.925, 13.303], [4.162, 2.806, 18.924], [7.456, 0.35, 19.253], [6.036, 7.059, 15.498], [2.526, 1.45, 18.883], [9.712, 4.138, 13.464], [5.664, 0.407, 17.128], [2.474, 1.448, 20.956], [2.476, 9.42, 21.154], [0.602, 4.492, 17.287], [6.227, 8.279, 17.172], [6.388, 3.501, 14.326], [0.725, 0.035, 21.441], [5.979, 1.445, 20.955], [4.184, 9.465, 17.107], [2.474, 6.699, 20.957], [4.293, 6.166, 14.76], [4.227, 5.283, 21.437], [8.983, 1.987, 14.567], [4.229, 6.649, 22.911], [1.633, 2.848, 17.825], [9.476, 9.419, 21.149], [4.228, 3.842, 22.964], [4.25, 0.245, 19.278], [5.978, 9.417, 21.149], [5.838, 1.571, 18.852], [9.457, 8.933, 17.285], [7.801, 8.128, 19.109], [0.727, 1.402, 22.916], [0.892, 8.0, 18.674], [9.509, 7.066, 18.84], [2.477, 2.696, 22.541], [1.557, 6.607, 13.538], [7.726, 9.093, 22.966], [0.724, 9.094, 22.966], [5.968, 0.75, 14.016], [2.704, 0.406, 17.074], [2.495, 6.727, 18.886], [2.476, 7.947, 22.542], [4.228, 9.092, 22.965], [0.728, 3.845, 22.968], [6.354, 3.079, 17.505], [7.728, 1.402, 22.915], [3.962, 8.05, 18.469], [4.226, 1.4, 22.91], [2.477, 4.169, 21.152], [9.477, 1.448, 20.959], [5.978, 7.945, 22.538], [9.476, 7.946, 22.539], [8.017, 0.898, 16.548], [6.298, 1.869, 15.614], [5.964, 2.204, 12.705], [0.987, 1.909, 13.905], [0.581, 5.275, 12.468], [3.756, 4.985, 11.336], [4.131, 2.91, 12.809], [6.945, 8.145, 14.19], [9.53, 5.867, 17.237], [7.544, 5.663, 15.211], [1.947, 2.27, 15.631], [5.779, 9.406, 13.336], [6.078, 5.775, 12.384], [8.903, 5.731, 11.582], [2.57, 5.446, 17.332], [6.06, 6.909, 18.9], [0.979, 0.155, 19.166], [4.485, 4.21, 14.283], [7.763, 4.717, 17.209]]}, "structure_after_r2SCAN": {"cell_angstrom": [10.5, 10.5, 28.0], "elements": "Si Si Si Si O Si O O O O O O O O Si O Si O O O O Si Si O Si O Si Si O Si O Si O O Si O O Si Si O Si O O O Si O Si O O O O O O O O Si O O O Si O O O O O O Si O O O Si O O O O Hf Hf Hf O O Hf O Hf O Hf O O Hf O O Hf Hf O O Hf Hf O O Hf Hf O O O O Hf O O Hf O Hf O O Hf O O O O O O O Hf O O O O Hf Hf O O O O O Hf Hf O O O O O O O O Hf Hf O Sc Mg O Sc O O O O O Sc Sc O O O Sc O Mg Sc", "tags": "1011010101001010100110011001000000101001000111001101111100101101010111101222222221111221111221211111112211122121212122121112112122111222121222221111111111111111111", "positions_angstrom": [[3.211, 3.456, 11.585], [0.029, 0.477, 6.023], [9.42, 1.695, 16.006], [10.152, 2.422, 13.299], [0.359, 4.674, 5.383], [8.288, 2.429, 11.013], [9.82, 3.483, 7.405], [7.138, 1.27, 10.933], [0.684, 6.24, 7.593], [6.542, 9.322, 11.385], [0.181, 1.954, 5.371], [3.672, 9.9, 7.675], [2.035, 7.108, 9.418], [10.15, 7.222, 5.394], [3.061, 2.912, 8.703], [7.643, 7.976, 5.472], [1.452, 5.672, 8.887], [6.54, 6.491, 7.27], [8.519, 3.264, 5.103], [5.958, 10.447, 9.024], [1.695, 8.567, 11.389], [5.299, 6.483, 8.282], [2.772, 0.63, 7.073], [9.42, 3.157, 16.768], [7.048, 10.286, 10.238], [7.267, 3.893, 7.325], [9.726, 9.904, 8.543], [4.993, 5.941, 11.165], [4.418, 3.445, 7.774], [9.18, 8.419, 5.899], [9.658, 9.838, 5.223], [4.358, 3.107, 6.204], [4.987, 6.878, 5.192], [2.139, 1.494, 8.301], [9.435, 6.076, 10.078], [1.559, 10.446, 6.231], [3.612, 9.027, 13.003], [0.732, 6.16, 5.963], [6.57, 6.749, 5.682], [5.147, 8.026, 8.746], [3.713, 6.039, 5.854], [9.44, 8.628, 7.518], [3.912, 6.239, 7.458], [3.511, 2.614, 10.213], [4.63, 9.517, 8.927], [4.276, 7.375, 11.279], [8.556, 4.02, 8.28], [9.779, 0.637, 7.467], [1.672, 3.67, 11.936], [4.689, 8.676, 15.188], [2.232, 6.563, 5.461], [9.616, 1.953, 11.798], [5.585, 5.675, 9.65], [9.966, 7.612, 10.098], [8.556, 3.086, 9.578], [0.969, 8.235, 9.993], [7.074, 5.351, 5.032], [8.817, 5.601, 8.603], [7.39, 3.412, 11.891], [9.993, 3.36, 5.794], [0.399, 5.277, 10.108], [0.286, 0.863, 16.235], [3.708, 4.437, 5.506], [0.686, 9.613, 9.192], [3.584, 1.677, 6.115], [2.235, 8.447, 16.116], [7.146, 3.866, 5.7], [2.185, 4.278, 8.617], [3.762, 9.705, 10.298], [8.542, 10.09, 9.609], [3.322, 8.661, 11.453], [5.812, 2.971, 5.47], [1.293, 3.965, 15.312], [0.825, 6.586, 22.729], [7.828, 6.586, 22.722], [4.328, -0.033, 21.252], [6.077, 2.632, 22.352], [7.827, -0.031, 21.253], [6.077, 4.102, 20.959], [9.58, 6.631, 20.766], [9.576, 2.631, 22.359], [5.909, 5.613, 17.038], [2.97, 7.59, 14.445], [7.831, 5.477, 18.968], [0.916, 9.606, 17.248], [6.078, 6.63, 20.766], [9.578, 4.103, 20.968], [4.424, 4.229, 17.423], [4.065, 3.062, 15.765], [4.34, 5.476, 19.156], [7.752, 9.578, 17.539], [7.828, 5.217, 21.249], [7.823, 3.779, 22.779], [0.815, 5.434, 19.086], [0.828, 5.219, 21.255], [7.725, 4.9, 13.206], [4.255, 2.738, 18.753], [7.553, 0.288, 19.082], [6.112, 7.023, 15.37], [2.621, 1.408, 18.704], [9.759, 4.056, 13.332], [5.754, 0.371, 16.959], [2.574, 1.383, 20.77], [2.576, 9.355, 20.968], [0.716, 4.441, 17.085], [6.317, 8.24, 17.03], [6.457, 3.473, 14.236], [0.825, -0.031, 21.255], [6.079, 1.379, 20.769], [4.28, 9.431, 17.002], [2.574, 6.634, 20.771], [4.369, 6.132, 14.655], [4.327, 5.218, 21.25], [9.057, 1.902, 14.421], [4.329, 6.584, 22.725], [1.704, 2.792, 17.649], [9.576, 9.354, 20.963], [4.328, 3.777, 22.778], [4.346, 0.174, 19.082], [6.078, 9.352, 20.962], [5.939, 1.514, 18.685], [9.559, 8.858, 17.122], [7.907, 8.065, 18.948], [0.827, 1.337, 22.73], [0.99, 7.95, 18.535], [9.62, 7.005, 18.667], [2.577, 2.631, 22.355], [1.651, 6.562, 13.448], [7.826, 9.028, 22.78], [0.824, 9.029, 22.78], [6.012, 0.724, 13.902], [2.795, 0.369, 16.901], [2.587, 6.67, 18.706], [2.576, 7.882, 22.356], [4.328, 9.026, 22.779], [0.827, 3.779, 22.782], [6.462, 3.033, 17.368], [7.827, 1.336, 22.729], [4.076, 7.981, 18.328], [4.326, 1.335, 22.724], [2.577, 4.104, 20.966], [9.577, 1.382, 20.772], [6.078, 7.88, 22.352], [9.576, 7.88, 22.352], [8.116, 0.836, 16.416], [6.385, 1.831, 15.491], [5.99, 2.184, 12.609], [1.058, 1.819, 13.749], [0.647, 5.23, 12.422], [3.721, 4.972, 11.298], [4.156, 2.884, 12.748], [7.026, 8.098, 14.058], [9.641, 5.813, 17.06], [7.644, 5.639, 15.095], [2.053, 2.183, 15.462], [5.817, 9.37, 13.276], [6.065, 5.712, 12.343], [8.888, 5.758, 11.553], [2.678, 5.394, 17.146], [6.163, 6.857, 18.734], [1.078, 0.107, 18.998], [4.567, 4.184, 14.193], [7.871, 4.664, 17.045]]}, "run_times": ["melt and quench of 2 cells with the learned potential PET-MAD, 64 runs (163 atoms): 2,967 to 6,470 s each on 4 vCPUs (AMD EPYC, Intel Xeon).", "r²SCAN relaxation, 128 runs (163 atoms): 99 to 826 s each on 16 vCPUs (AMD EPYC, Intel Xeon).", "HSE06 single point, 4 runs (163 atoms): 669 to 952 s each on 16 vCPUs (Intel Xeon)."]}